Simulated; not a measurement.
{"series": "Core levels after a step on hydroxylated hexagonal La₂O₃(0001), with 10.0 OH per nm²: first M(NMe₂)₄ binds at O–H and loses NMe₂ as HNMe₂; and in this step the grafted group loses NMe₂ as HNMe₂ to another O–H", "what_changes": "the central atom M", "about": "These values are gathered from the members' own records, and the series may have further members that aren't given here. A pair of members is compared in the methods that have both. The methods disagree on it if two put it in opposite orders, each by more than any stated margin, and it's otherwise too close to tell if one is within that margin. Signs are counted likewise. A percentage is null where the mean size is within the margin. Agreement between methods doesn't show that they're right.", "quantities": [{"quantity": "N 1s binding energy from the clean face's vacuum level, in eV", "methods_and_checks": ["Plane-wave PAW DFT in VASP 6.6.1, as the difference of total energies with and without a core hole, corrected on a surface for the hole's periodic images. Each functional takes the same structure, which r²SCAN+rVV10 in our DFT code relaxed, mostly from a learned potential's proposal. Each element's binding energies are tied to one measured line, so the functionals' agreement on their size shows little, and it's their changes between members that test them. The runs have a frozen core, and on our test molecules r²SCAN's 2p shifts of Al, Si, P and S were on average 6 to 7% larger than all-electron PySCF's, by up to 0.6 eV, and some metals' were off by as large a share or more. A small shift whose initial- and final-state parts nearly cancel can be off by a larger one. A member with unlike atoms of an element gives the sort that its note names. Unless the quantity names an element, that atom can be of another element from one member to the next, as the one that binds comes first. Outside metals each face has its own zero, its vacuum level, so a change of binding energy between faces includes that of their potentials, and spectra wouldn't show it as it stands. Members can differ in their site and coverage, and their own records have the known errors."], "members": [{"member": "Hf", "note": "1s of N in C4H12HfN2, bonded to 2 C and Hf; its own record has a doubt; its sort is unchecked against measurements. Its energy was slow to settle, as La₂O₃'s is without a hole too.", "r²SCAN": 400.96, "HSE06": 401.01, "PBEsol": 401.08}, {"member": "Ti", "note": "1s of N in C4H12N2Ti, bonded to 2 C and Ti; its own record has a doubt; its sort is unchecked against measurements. Its energy was slow to settle, as La₂O₃'s is without a hole too.", "r²SCAN": 401.57, "HSE06": 401.64, "PBEsol": 401.68}, {"member": "Zr", "note": "1s of N in C4H12N2Zr, bonded to 2 C and Zr; its own record has a doubt; its sort is unchecked against measurements. Its energy was slow to settle, as La₂O₃'s is without a hole too.", "r²SCAN": 400.9, "HSE06": 400.95, "PBEsol": 401.04}], "agreement": {"margin": 0.1, "all methods": {"on_each_member's_sign": {"agree": 3, "disagree": 0}, "on_each_pair's_order": {"agree": 2, "disagree": 0, "too_close_to_tell": 1}}, "HSE06 against r²SCAN": {"on_each_member's_sign": {"agree": 3, "disagree": 0}, "on_each_pair's_order": {"agree": 2, "disagree": 0, "too_close_to_tell": 1}, "mean_difference": 0.0567, "mean_absolute_difference_as_percent_of_the_mean_size": 0.0, "mean_absolute_difference_in_changes_between_members_as_percent_of_their_mean_size": 3.0}, "PBEsol against r²SCAN": {"on_each_member's_sign": {"agree": 3, "disagree": 0}, "on_each_pair's_order": {"agree": 2, "disagree": 0, "too_close_to_tell": 1}, "mean_difference": 0.123, "mean_absolute_difference_as_percent_of_the_mean_size": 0.0, "mean_absolute_difference_in_changes_between_members_as_percent_of_their_mean_size": 4.5}}}, {"quantity": "C 1s binding energy from the clean face's vacuum level, in eV", "methods_and_checks": ["Plane-wave PAW DFT in VASP 6.6.1, as the difference of total energies with and without a core hole, corrected on a surface for the hole's periodic images. Each functional takes the same structure, which r²SCAN+rVV10 in our DFT code relaxed, mostly from a learned potential's proposal. Each element's binding energies are tied to one measured line, so the functionals' agreement on their size shows little, and it's their changes between members that test them. The runs have a frozen core, and on our test molecules r²SCAN's 2p shifts of Al, Si, P and S were on average 6 to 7% larger than all-electron PySCF's, by up to 0.6 eV, and some metals' were off by as large a share or more. A small shift whose initial- and final-state parts nearly cancel can be off by a larger one. A member with unlike atoms of an element gives the sort that its note names. Unless the quantity names an element, that atom can be of another element from one member to the next, as the one that binds comes first. Outside metals each face has its own zero, its vacuum level, so a change of binding energy between faces includes that of their potentials, and spectra wouldn't show it as it stands. Members can differ in their site and coverage, and their own records have the known errors."], "members": [{"member": "Hf", "note": "1s of C in C4H12HfN2, bonded to 3 H and N; its own record has a doubt; its sort is unchecked against measurements. Its energy was slow to settle, as La₂O₃'s is without a hole too.", "r²SCAN": 289.33, "HSE06": 289.38, "PBEsol": 289.25}, {"member": "Ti", "note": "1s of C in C4H12N2Ti, bonded to 3 H and N; its own record has a doubt; its sort is unchecked against measurements. Its energy was slow to settle, as La₂O₃'s is without a hole too.", "r²SCAN": 289.76, "HSE06": 289.81, "PBEsol": 289.66}, {"member": "Zr", "note": "1s of C in C4H12N2Zr, bonded to 3 H and N; its own record has a doubt; its sort is unchecked against measurements. Its energy was slow to settle, as La₂O₃'s is without a hole too.", "r²SCAN": 289.15, "HSE06": 289.18, "PBEsol": 289.09}], "agreement": {"margin": 0.1, "all methods": {"on_each_member's_sign": {"agree": 3, "disagree": 0}, "on_each_pair's_order": {"agree": 3, "disagree": 0}}, "HSE06 against r²SCAN": {"on_each_member's_sign": {"agree": 3, "disagree": 0}, "on_each_pair's_order": {"agree": 3, "disagree": 0}, "mean_difference": 0.0433, "mean_absolute_difference_as_percent_of_the_mean_size": 0.0, "mean_absolute_difference_in_changes_between_members_as_percent_of_their_mean_size": 3.3}, "PBEsol against r²SCAN": {"on_each_member's_sign": {"agree": 3, "disagree": 0}, "on_each_pair's_order": {"agree": 3, "disagree": 0}, "mean_difference": -0.08, "mean_absolute_difference_as_percent_of_the_mean_size": 0.0, "mean_absolute_difference_in_changes_between_members_as_percent_of_their_mean_size": 6.6}}}, {"quantity": "shift from the substrate's own line, of a surface atom that the species has changed, in eV", "methods_and_checks": ["Plane-wave PAW DFT in VASP 6.6.1, as the difference of total energies with and without a core hole, corrected on a surface for the hole's periodic images. Each functional takes the same structure, which r²SCAN+rVV10 in our DFT code relaxed, mostly from a learned potential's proposal. Each element's binding energies are tied to one measured line, so the functionals' agreement on their size shows little, and it's their changes between members that test them. The runs have a frozen core, and on our test molecules r²SCAN's 2p shifts of Al, Si, P and S were on average 6 to 7% larger than all-electron PySCF's, by up to 0.6 eV, and some metals' were off by as large a share or more. A small shift whose initial- and final-state parts nearly cancel can be off by a larger one. A member with unlike atoms of an element gives the sort that its note names. Unless the quantity names an element, that atom can be of another element from one member to the next, as the one that binds comes first. Outside metals each face has its own zero, its vacuum level, so a change of binding energy between faces includes that of their potentials, and spectra wouldn't show it as it stands. Members can differ in their site and coverage, and their own records have the known errors."], "members": [{"member": "Hf", "note": "1s of surface O bonded to 2 La, and to Hf of the species; its own record has a doubt; its sort is unchecked against measurements. Its energy was slow to settle, as La₂O₃'s is without a hole too.", "r²SCAN": 0.44, "HSE06": 0.47, "PBEsol": 0.35}, {"member": "Ti", "note": "1s of surface O bonded to 2 La, and to Ti of the species; its own record has a doubt; its sort is unchecked against measurements. Its energy was slow to settle, as La₂O₃'s is without a hole too.", "r²SCAN": 1.06, "HSE06": 1.11, "PBEsol": 0.93}, {"member": "Zr", "note": "1s of surface O bonded to 2 La, and to Zr of the species; its own record has a doubt; its sort is unchecked against measurements. Its energy was slow to settle, as La₂O₃'s is without a hole too.", "r²SCAN": 0.37, "HSE06": 0.4, "PBEsol": 0.29}], "agreement": {"margin": 0.1, "all methods": {"on_each_member's_sign": {"agree": 3, "disagree": 0}, "on_each_pair's_order": {"agree": 2, "disagree": 0, "too_close_to_tell": 1}}, "HSE06 against r²SCAN": {"on_each_member's_sign": {"agree": 3, "disagree": 0}, "on_each_pair's_order": {"agree": 2, "disagree": 0, "too_close_to_tell": 1}, "mean_difference": 0.0367, "mean_absolute_difference_as_percent_of_the_mean_size": 5.9, "mean_absolute_difference_in_changes_between_members_as_percent_of_their_mean_size": 2.9}, "PBEsol against r²SCAN": {"on_each_member's_sign": {"agree": 3, "disagree": 0}, "on_each_pair's_order": {"agree": 2, "disagree": 0, "too_close_to_tell": 1}, "mean_difference": -0.1, "mean_absolute_difference_as_percent_of_the_mean_size": 16.0, "mean_absolute_difference_in_changes_between_members_as_percent_of_their_mean_size": 7.2}}}]}